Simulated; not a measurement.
{"material": "amorphous SiO₂/largely crystalline HfO₂ with an oxide layer of 75% Sc and 25% In", "family": "dipole layers between amorphous silica and largely crystalline hafnia", "design": {"dopant": "Sc", "codopant": "In", "share": 25}, "added_cations_1e14_per_cm2": {"In": 1.81, "Sc": 5.44}, "method": "Learned potentials made this structure. NEP89 quenched the two films, and PET-MAD relaxed them, and then, with every mass set to 25 u, melted the middle of the stack at 5000 K, held it at 3200 K for 4.5 ps, cooled it to 1400 K in 9 ps and then to 100 K, and relaxed it. r²SCAN at 500 eV (PAW, Γ point, dipole correction) then relaxed it for up to 12 steps, towards 0.12 eV/Å. Atoms tagged 0 stayed where the potentials put them, and those tagged 2 moved as one body. The undoped stacks' and crystalline oxides' values were calculated beforehand in the DFT code, with the same PAW files. A threshold shift is the vacuum step of a blank, which is the same stack with a layer of HfO₂, less this stack's.", "check_against_measurements": "This method missed its check: for six elements, differences between mean shifts were 0.32 V off, where 0.25 was allowed and predicting no change gives 0.44. That supports a large change's direction, and not its size. The other quantities are unchecked. No measured shift was compared for In. Measured with Sc alone, in other stacks: −0.05 V for a whole film of its oxide, with fixed charge taken out (Adachi et al., ECS Transactions 11(4), 157, 2007).", "limits": "There is no silicon channel, gate metal or fixed charge, and the layer was put at the interface by hand. The potentials have no explicit long-range electrostatics. PET-MAD's energies favour large dipoles more than r²SCAN's do, so it probably exaggerates differences between layers. The slab's free faces can set its gap. The melt's height is fixed by an assumed volume for each oxide, which the added thickness mostly repeats.", "note": "This is one small glass. Its step scatters from glass to glass by 0.6 to 1.2 V, depending on the layer, so only the mean of many is a prediction. A state's shares are as the DFT code divides it among the atoms, and another division would give other shares.", "zero_of_the_shifts": "The blank only adds HfO₂ to HfO₂, which should shift nothing, yet its vacuum step lies 0.26 ± 0.05 V from that of the stack with no layer, for an unknown cause. So the zero of these shifts is unsure by about that much, and those from the blank were mostly more negative than the measured ones. This layer's mean shift is negative from the blank and positive from the stack with no layer, so the calculation doesn't show which way it moves a threshold.", "threshold_shift_of_all_cells_V": {"mean": -0.006, "standard_error": 0.071, "cells": 124, "mean_from_the_stack_with_no_layer": 0.261}, "r2SCAN": {"vacuum_step_hafnia_less_silica_eV": -1.954, "slab_gap_eV": 3.759, "highest_filled_state_shares": {"O": 0.95, "Si": 0.03, "Hf": 0.0, "In": 0.0, "Sc": 0.01}, "lowest_empty_state_shares": {"O": 0.44, "Si": 0.0, "Hf": 0.51, "In": 0.01, "Sc": 0.04}, "threshold_shift_V": 0.434, "largest_force_left_eV_per_angstrom": 0.077, "dopants": {"In": {"effective_coordination_number": 5.01, "oxygen_bond_angstrom": 2.131, "share_of_its_oxygens_on_Si": 0.22, "share_of_its_oxygens_on_Hf": 0.67}, "Sc": {"effective_coordination_number": 4.32, "oxygen_bond_angstrom": 2.042, "share_of_its_oxygens_on_Si": 0.33, "share_of_its_oxygens_on_Hf": 0.67}}, "Si_O_Si_bridges": 44, "oxygens_on_one_Si": 8, "O_O_bonds": 0}, "structure_from_the_learned_potentials": {"cell_angstrom": [10.5, 10.5, 29.0], "elements": "O Si O Si O O O Si O O Si Si O O Si Si O Si O Si O O O O O O Si O O Si Si O Si O O O O O O O O O Si O Si Si Si Si O O O O O O O O Si Si O O O O Si Si O O Si O O O O Si O O Hf O Hf O O O O O O O Hf Hf O Hf O O O O O O O O O O O Hf O Hf O O O Hf Hf O Hf O Hf O O O O Hf O O O O O Hf Hf Hf O Hf O Hf O O O O O Hf Hf O Hf Hf Hf O Hf O Hf O O O In O O In Sc O O O O Sc Sc Sc O Sc O O O Sc", "tags": "10011010111001110001011000111001110010000001100101111000100010110011111012112111111111122212211122222221211122212221212122211111222121122221112211111111111111111111", "positions_angstrom": [[5.498, 1.561, 12.261], [8.084, 5.656, 6.682], [2.458, 1.23, 7.878], [1.831, 2.023, 11.182], [4.089, 6.042, 9.956], [4.621, 7.228, 5.587], [2.388, 3.027, 9.988], [8.967, 0.831, 7.266], [0.193, 4.685, 14.681], [6.075, 8.284, 10.766], [4.042, 5.528, 11.471], [7.81, 8.662, 6.883], [7.625, 8.585, 8.516], [8.2, 6.079, 10.858], [1.7, 6.785, 12.336], [6.708, 9.306, 9.695], [8.011, 5.58, 8.31], [2.859, 3.557, 5.849], [8.404, 7.239, 6.355], [9.745, 5.716, 13.811], [5.014, 1.647, 7.324], [0.169, 6.462, 12.724], [1.389, 0.809, 10.226], [6.356, 9.006, 6.251], [0.539, 3.223, 8.046], [4.599, 8.04, 8.05], [5.71, 2.858, 11.193], [9.395, 4.183, 10.156], [6.061, 8.335, 13.666], [5.016, 5.669, 6.001], [3.93, 6.607, 8.476], [7.512, 10.391, 10.635], [1.241, 7.407, 9.302], [2.592, 5.401, 12.204], [9.648, 1.973, 6.317], [4.716, 5.544, 7.579], [2.322, 7.828, 13.371], [10.43, 6.488, 9.034], [6.643, 5.344, 5.917], [5.637, 10.237, 8.84], [2.336, 6.854, 8.234], [2.965, 3.714, 7.46], [6.07, 1.26, 8.471], [7.148, 3.51, 11.522], [5.35, 8.236, 12.249], [10.417, 3.417, 6.528], [4.815, 8.59, 6.521], [8.642, 10.386, 11.838], [9.85, 0.458, 8.56], [9.971, 9.972, 11.04], [4.364, 9.586, 12.187], [0.734, 2.647, 12.147], [1.721, 7.331, 10.825], [3.967, 4.629, 5.254], [7.546, 1.38, 7.824], [0.984, 8.976, 9.126], [4.175, 0.565, 12.812], [3.644, 0.997, 6.736], [3.87, 9.921, 6.306], [9.304, 4.615, 6.297], [4.654, 4.022, 11.53], [1.226, 3.705, 5.545], [9.099, 5.685, 9.495], [8.384, 4.529, 11.406], [8.76, 9.914, 6.478], [3.258, 1.998, 5.489], [0.281, 10.301, 9.695], [2.997, 1.419, 12.147], [5.764, 2.278, 9.706], [8.99, 4.499, 12.913], [8.48, 9.295, 12.969], [2.073, 2.758, 8.412], [8.702, 6.625, 14.566], [3.255, 9.052, 21.924], [6.878, 3.386, 16.562], [10.218, 8.594, 18.633], [1.503, 7.938, 22.21], [1.626, 7.546, 20.133], [7.864, 1.91, 17.629], [8.097, 10.448, 19.708], [4.442, 8.435, 16.457], [8.296, 7.638, 20.151], [4.962, 2.111, 20.031], [8.983, 5.305, 19.222], [3.016, 1.265, 19.602], [2.793, 5.943, 19.817], [9.037, 9.308, 15.974], [10.254, 0.025, 23.313], [8.502, 4.123, 23.739], [5.001, 4.122, 23.746], [5.625, 5.051, 16.478], [8.505, 1.317, 23.688], [1.506, 9.377, 23.736], [1.837, 9.75, 15.897], [5.957, 3.481, 14.425], [4.791, 5.698, 19.309], [10.253, 9.053, 21.923], [8.502, 9.375, 23.739], [5.003, 6.565, 23.689], [3.255, 5.272, 23.315], [10.25, 1.275, 21.728], [3.255, 0.022, 23.315], [1.5, 6.566, 23.682], [8.342, 2.674, 15.188], [1.499, 1.318, 23.685], [10.278, 3.635, 19.273], [10.186, 6.891, 19.683], [8.669, 2.617, 20.113], [6.754, 0.023, 23.315], [3.256, 3.803, 21.924], [8.502, 2.687, 22.213], [0.168, 0.756, 17.681], [6.749, 3.804, 21.925], [3.255, 1.276, 21.733], [5.004, 9.374, 23.742], [1.488, 5.04, 16.23], [6.748, 6.526, 21.733], [0.194, 1.407, 14.997], [6.751, 9.054, 21.923], [1.536, 2.606, 19.968], [10.253, 6.525, 21.728], [8.502, 7.938, 22.212], [6.752, 5.272, 23.317], [1.647, 1.225, 16.341], [5.127, 8.267, 20.165], [6.741, 8.91, 19.337], [6.61, 7.152, 18.148], [5.025, 0.189, 16.393], [1.506, 4.124, 23.738], [3.255, 6.526, 21.731], [5.007, 1.316, 23.691], [6.786, 3.924, 18.641], [8.505, 6.564, 23.683], [4.673, 6.56, 17.288], [6.867, 5.688, 19.539], [10.254, 3.801, 21.924], [5.003, 7.936, 22.214], [1.505, 2.687, 22.211], [10.254, 5.272, 23.312], [1.718, 10.369, 19.911], [6.933, 1.682, 19.403], [5.939, 10.432, 18.233], [5.002, 2.686, 22.215], [6.752, 1.278, 21.731], [3.358, 5.832, 15.456], [4.172, 0.586, 14.437], [8.9, 0.843, 16.204], [0.976, 5.151, 19.803], [2.729, 6.06, 17.843], [6.918, 1.74, 13.872], [0.238, 8.798, 16.728], [5.302, 2.241, 16.579], [4.776, 6.705, 12.291], [0.326, 3.892, 17.435], [3.278, 0.911, 17.609], [2.73, 7.949, 15.231], [10.034, 2.691, 13.661], [10.302, 10.46, 19.62], [6.782, 0.195, 15.338], [7.819, 8.448, 14.518], [8.62, 1.35, 12.63], [2.464, 3.191, 15.862], [1.002, 7.075, 16.06], [4.294, 3.964, 15.277]]}, "structure_after_r2SCAN": {"cell_angstrom": [10.5, 10.5, 29.0], "elements": "O Si O Si O O O Si O O Si Si O O Si Si O Si O Si O O O O O O Si O O Si Si O Si O O O O O O O O O Si O Si Si Si Si O O O O O O O O Si Si O O O O Si Si O O Si O O O O Si O O Hf O Hf O O O O O O O Hf Hf O Hf O O O O O O O O O O O Hf O Hf O O O Hf Hf O Hf O Hf O O O O Hf O O O O O Hf Hf Hf O Hf O Hf O O O O O Hf Hf O Hf Hf Hf O Hf O Hf O O O In O O In Sc O O O O Sc Sc Sc O Sc O O O Sc", "tags": "10011010111001110001011000111001110010000001100101111000100010110011111012112111111111122212211122222221211122212221212122211111222121122221112211111111111111111111", "positions_angstrom": [[5.599, 1.508, 12.256], [8.084, 5.656, 6.682], [2.458, 1.23, 7.878], [1.946, 1.995, 11.155], [4.112, 6.003, 9.94], [4.621, 7.228, 5.587], [2.474, 3.009, 9.967], [8.967, 0.831, 7.266], [0.364, 4.599, 14.636], [6.135, 8.242, 10.744], [4.094, 5.473, 11.447], [7.81, 8.662, 6.883], [7.625, 8.585, 8.516], [8.245, 6.048, 10.882], [1.771, 6.751, 12.295], [6.719, 9.305, 9.685], [8.011, 5.58, 8.31], [2.859, 3.557, 5.849], [8.404, 7.239, 6.355], [9.88, 5.635, 13.811], [5.014, 1.647, 7.324], [0.254, 6.444, 12.732], [1.38, 0.829, 10.215], [6.356, 9.006, 6.251], [0.539, 3.223, 8.046], [4.599, 8.04, 8.05], [5.79, 2.824, 11.208], [9.439, 4.169, 10.135], [6.16, 8.186, 13.663], [5.016, 5.669, 6.001], [3.93, 6.607, 8.476], [7.546, 10.375, 10.617], [1.239, 7.409, 9.291], [2.64, 5.36, 12.162], [9.648, 1.973, 6.317], [4.716, 5.544, 7.579], [2.46, 7.774, 13.299], [10.43, 6.488, 9.034], [6.643, 5.344, 5.917], [5.637, 10.237, 8.84], [2.336, 6.854, 8.234], [2.965, 3.714, 7.46], [6.07, 1.26, 8.471], [7.226, 3.474, 11.518], [5.45, 8.152, 12.237], [10.417, 3.417, 6.528], [4.815, 8.59, 6.521], [8.713, 10.343, 11.778], [9.85, 0.458, 8.56], [10.023, 9.872, 11.006], [4.494, 9.521, 12.212], [0.919, 2.681, 12.141], [1.751, 7.316, 10.798], [3.967, 4.629, 5.254], [7.546, 1.38, 7.824], [0.984, 8.976, 9.126], [4.291, 0.512, 12.791], [3.644, 0.997, 6.736], [3.87, 9.921, 6.306], [9.304, 4.615, 6.297], [4.714, 3.969, 11.557], [1.226, 3.705, 5.545], [9.108, 5.672, 9.493], [8.458, 4.495, 11.412], [8.76, 9.914, 6.478], [3.258, 1.998, 5.489], [0.298, 10.302, 9.674], [3.106, 1.316, 12.078], [5.795, 2.272, 9.712], [9.107, 4.444, 12.902], [8.504, 9.292, 12.938], [2.073, 2.758, 8.412], [8.854, 6.544, 14.597], [3.674, 8.795, 21.771], [7.201, 3.23, 16.471], [10.634, 8.372, 18.491], [1.921, 7.681, 22.057], [2.042, 7.288, 19.98], [8.232, 1.736, 17.506], [8.512, 10.223, 19.53], [4.777, 8.3, 16.388], [8.71, 7.401, 19.988], [5.36, 1.893, 19.899], [9.388, 5.069, 19.074], [3.405, 1.02, 19.459], [3.188, 5.675, 19.673], [9.296, 9.148, 15.902], [10.672, -0.232, 23.159], [8.921, 3.865, 23.586], [5.42, 3.865, 23.593], [5.949, 4.873, 16.381], [8.923, 1.059, 23.534], [1.924, 9.119, 23.583], [2.147, 9.566, 15.744], [6.286, 3.35, 14.329], [5.187, 5.509, 19.158], [10.671, 8.795, 21.77], [8.92, 9.117, 23.585], [5.421, 6.308, 23.536], [3.673, 5.015, 23.162], [10.669, 1.018, 21.575], [3.674, -0.236, 23.162], [1.919, 6.309, 23.528], [8.618, 2.494, 15.097], [1.918, 1.061, 23.532], [10.67, 3.398, 19.121], [10.602, 6.647, 19.519], [9.078, 2.375, 19.974], [7.172, -0.234, 23.162], [3.674, 3.545, 21.771], [8.92, 2.43, 22.06], [0.557, 0.583, 17.53], [7.168, 3.546, 21.772], [3.673, 1.018, 21.58], [5.422, 9.116, 23.589], [1.825, 4.878, 16.074], [7.166, 6.269, 21.58], [0.488, 1.272, 14.858], [7.169, 8.797, 21.77], [1.941, 2.354, 19.823], [10.671, 6.267, 21.575], [8.92, 7.681, 22.059], [7.17, 5.014, 23.164], [2.011, 1.049, 16.114], [5.571, 8.025, 20.005], [7.158, 8.692, 19.151], [7.012, 6.949, 17.969], [5.309, 0.002, 16.333], [1.924, 3.867, 23.585], [3.673, 6.268, 21.578], [5.425, 1.059, 23.538], [7.162, 3.735, 18.54], [8.923, 6.306, 23.529], [5.022, 6.39, 17.166], [7.267, 5.508, 19.396], [10.673, 3.543, 21.77], [5.422, 7.678, 22.06], [1.923, 2.429, 22.058], [10.673, 5.015, 23.158], [2.126, 10.122, 19.764], [7.324, 1.458, 19.271], [6.291, 10.249, 18.135], [5.421, 2.428, 22.062], [7.17, 1.02, 21.578], [3.715, 5.706, 15.329], [4.285, 0.545, 14.426], [9.256, 0.68, 16.084], [1.379, 4.884, 19.686], [3.087, 5.813, 17.707], [7.133, 1.562, 13.805], [0.548, 8.621, 16.565], [5.651, 2.07, 16.485], [4.866, 6.626, 12.26], [0.729, 3.722, 17.3], [3.602, 0.74, 17.451], [3.072, 7.79, 15.104], [10.215, 2.636, 13.629], [10.708, 10.237, 19.446], [7.026, -0.014, 15.226], [7.939, 8.382, 14.493], [8.789, 1.319, 12.52], [2.79, 3.047, 15.644], [1.361, 6.906, 15.957], [4.626, 3.819, 15.154]]}, "run_times": ["melt and quench of 2 cells with the learned potential PET-MAD, 64 runs (164 atoms): 2,433 to 5,319 s each on 4 vCPUs (AMD EPYC, Intel Xeon).", "r²SCAN relaxation, 126 runs (164 atoms): 102 to 1,076 s each on 16 vCPUs (AMD EPYC, Intel Xeon).", "HSE06 single point, 4 runs (164 atoms): 652 to 1,494 s each on 16 vCPUs (AMD EPYC, Intel Xeon)."]}